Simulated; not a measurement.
{"material": "amorphous GeO₂ on Si", "family": "amorphous insulators on silicon, germanium and other cubic channels", "design": {"channel": "Si", "host": "Ge", "guest": null, "share": 0.5, "nitrogen": 0}, "what": "band alignment of amorphous GeO₂ and Si(001), as the mean of 10 stacks", "method": "A stack is periodic, with two abrupt interfaces on Si(001), and has no native oxide, interlayer, hydrogen or fixed charge. The insulator has just enough extra anions to take the electrons of the faces' cut bonds. The insulator was melted and quenched between the faces by the learned potential PET-MAD, with every mass set to 25 u, under restraints that keep the channel whole, its back bonds free of anions, the anions apart and the film unpolarised. Then r²SCAN relaxed it for up to about eight steps at one k-point, with the channel's inner planes held, and lined up the two sides by the potentials at their atoms. The insulator's edges are medians over 6 cells of the glass alone, which PET-MAD quenched and r²SCAN relaxed. They are from PBE0 with 1/ε∞ of exact exchange, in one snapshot of PET-MAD's zero-point and 300 K vibrations. The channel's edges are HSE06's at r²SCAN's lattice, with the valence edge raised as spin–orbit coupling raises r²SCAN's. The code is our DFT code, but for the channel's lattice and spin–orbit shift and the glass's ε∞, which are VASP's. The optical permittivity is from r²SCAN in VASP.", "check_against_measurements": {"summary": "This method failed its check, against internal photoemission from one group on 12 channels and photoemission from seven groups on silicon. Between channels, a change in the insulator's conduction edge over the channel's valence edge was 0.68 eV off (root mean square), where 0.5 was allowed and predicting no change gives 0.70. A change of insulator was 0.69 eV off for electrons, against 0.64, and 0.87 for holes, against 0.92. Without silica, both were about twice as far off as predicting no change. Against internal photoemission, the conduction edges of insulators other than silica lay 0.5 eV too low on silicon, on average, and 0.5 eV too high on germanium. Barriers for holes were 0.7 eV too high on average, and Al₂O₃'s and HfO₂'s on silicon 0.9 to 2.3 eV too high. Nine of the alloy channels weren't compared, SiGe among them. The channel's gap, which the barrier for electrons subtracts, is unchecked, as are the density, the permittivity and the bonds.", "properties": {}}, "caveats": ["The potential feels no long-range field, and it sets where the ions near the interface end up, and so the interface's dipole. Melting eight pairs again in r²SCAN moved their mean barriers by up to 0.7 eV, and the standard errors leave that out.", "A stack has a gap if r²SCAN gives it over 0.3 eV at its one k-point. The others are averaged in, and the mean is unsound if they are the majority.", "By our own rule, a cell is partly crystallised if its cations' strongest Bragg peak is over half a perfect crystal's. Glassy ones have 0.15 to 0.4 of it, and some lie between.", "The hybrid's gaps of these glasses can miss those of real films by about 2 eV either way. Silica's is 9.9 eV against a measured 8.9 (Afanas'ev and Stesmans, 2000)."], "percent_of_stacks_with_a_gap": 20.0, "channel_gap_ev": 1.117, "values": {"electron_barrier_ev": null, "hole_barrier_ev": null, "insulator_gap_ev": 6.645, "density_g_cm3": 3.559, "optical_permittivity": 2.553}, "standard_errors_of_sampling": {"electron_barrier_ev": 0.197, "hole_barrier_ev": 0.221, "insulator_gap_ev": 0.203, "density_g_cm3": 0.016, "optical_permittivity": 0.013}, "standard_deviation_between_stacks_ev": 0.568, "with_the_glass_edges_from": {"r2scan": {"electron_barrier_ev": null, "hole_barrier_ev": null}, "hse06": {"electron_barrier_ev": null, "hole_barrier_ev": null}, "dielectric_dependent_pbe0_at_rest": {"electron_barrier_ev": null, "hole_barrier_ev": null}}, "partly_crystallised_but_counted_with_the_rest": {"stacks": "0 of 10", "cells_of_the_glass": "0 of 6"}, "definitions": "The barrier for holes is the channel's valence edge less the insulator's, and that for electrons is the insulator's conduction edge less the channel's. By our own rule, the glass's valence edge passes over one filled level for every 20 anions, which in oxides usually puts it 0.2 to 0.7 eV under the highest, and with nitrogen can put it further. Its conduction edge passes over up to as many empty levels that are spread over fewer than ten atoms.", "notes_on_the_results": {"why_null": "Most of this design's stacks have no gap, so charge can cross their interfaces and pin the line-up. The mean barriers are left null, as are those of each stack with no gap."}, "run_times": ["r²SCAN and HSE06 on the channel's crystal in our DFT code (8 atoms): 26 s on 16 vCPUs (Intel Xeon).", "melt, quench and vibrations of the glass with PET-MAD, 6 runs (114 atoms): 2,234 to 2,953 s each on 4 vCPUs (AMD EPYC).", "r²SCAN relaxation of the glass in our DFT code, 6 runs (114 atoms): 148 to 634 s each on 16 vCPUs (AMD EPYC, Intel Xeon).", "levels of the glass in our DFT code, once with HSE06 and twice with dielectric-dependent PBE0, 6 runs (114 atoms): 408 to 4,064 s each on 16 vCPUs (AMD EPYC, Intel Xeon).", "melt and quench of the insulator on the channel with PET-MAD, 10 runs (230 atoms): 633 to 1,561 s each on 16 vCPUs (AMD EPYC, Intel Xeon).", "r²SCAN relaxation of the stack in our DFT code, 10 runs (230 atoms): 151 to 324 s each on 16 vCPUs (AMD EPYC)."]}